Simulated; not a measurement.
{"formula": "Y3Pd4Zn4", "space_group": "Immm", "property": "electric field gradients and quadrupole couplings", "method": {"name": "r²SCAN", "program": "our DFT code", "known_error": "In our tests on 74 crystals, 83 quadrupole couplings of various elements lay typically 10% from the measured ones, and within 25% four times in five, though small ones can be far off."}, "notes": ["The gradients are for atoms at rest. Vzz is the tensor's principal value of largest size. A coupling is the size of eQVzz/h, for the isotope's tabulated quadrupole moment Q (Stone, IAEA, INDC(NDS)-0833, 2021). A site's number counts its element's sites in the structure's order."], "caution": "Some of these results are doubtful; see the notes after them.", "values": {"sites": {"Y1": {"Vzz_1e21_V_per_m2": -2.78, "asymmetry": 0.21}, "Y2": {"Vzz_1e21_V_per_m2": -4.97, "asymmetry": 0.85}, "Pd1": {"Vzz_1e21_V_per_m2": 10.4, "asymmetry": 0.7, "isotope": "105Pd", "quadrupole_coupling_size_MHz": 166, "highest_NQR_line_MHz": 46.0}, "Pd2": {"Vzz_1e21_V_per_m2": 7.44, "asymmetry": 0.26, "isotope": "105Pd", "quadrupole_coupling_size_MHz": 119, "highest_NQR_line_MHz": 35.2}, "Zn": {"Vzz_1e21_V_per_m2": -2.92, "asymmetry": 0.0, "Vzz_axis": "at 54° to its shortest bond (to Pd)", "isotope": "67Zn", "quadrupole_coupling_size_MHz": 8.62, "highest_NQR_line_MHz": 2.59}}}, "structure": {"cell": {"a": 4.069, "b": 7.235, "c": 14.029}, "sites": [["Y", "2a", 0, 0, 0], ["Y", "4j", 0.5, 0, 0.3722], ["Pd", "4h", 0, 0.1935, 0.5], ["Pd", "4i", 0, 0, 0.2176], ["Zn", "8l", 0, 0.3059, 0.3272]], "relaxed_in": "r²SCAN", "starting_structure": "a calculated one from the Alexandria database"}, "ground_state": {"method": "r²SCAN", "program": "our DFT code", "energy_above_hull_meV_per_atom": 31, "magnetic_order": "none"}, "repeats": [{"of": "a calculation of field gradients", "report": ["Electric field gradients at Zn, by VASP in r²SCAN, for the crystal at rest. Vzz is the tensor's principal value of largest size, in 10²¹ V/m², and η its asymmetry. C_Q is the size of eQVzz/h, for ⁶⁷Zn, which has spin 5/2 and Q = +122 mb. Every atom is held where it was in our DFT code's calculation of the field gradients.", "Zn: Vzz = −2.93 at 54° to its shortest bond (to Pd) and η = 0.11, so ⁶⁷Zn has C_Q = 8.66 MHz and its highest NQR line at 2.59 MHz.", "Among this site's atoms, Vzz lies along 2 different directions.", "Vzz at other sites: Y1 −2.67, Y2 −4.71 (with η = 0.88, so of unsure sign), Pd1 +10.2, Pd2 +7.49.", "In our tests in r²SCAN, gradients of over 10²¹ V/m² differed between the two codes by 2.5% in the median, and by 14% or more at one site in ten.", "The number of sites follows from the structure, which the repeat holds, so it isn't checked."]}], "notes_on_the_results": {"notes": ["Among the atoms of Zn, Vzz lies along 2 different directions.", "The gradient at Pd1 and Pd2 is what is left of large parts that cancel. In our repeats of gradients over 0.3 × 10²¹ V/m² that passed our other checks, our DFT code's and VASP's sizes differed by over a quarter at 3 of 36 sites of Pd and 12 of 55 of Pt.", "At Y1, Y2, Pd1 and Pd2, a coarser mesh of k-points may change the gradient by up to a quarter, or by 0.04 × 10²¹ V/m² where it is small.", "Where the asymmetry is near 1, Vzz's sign and axis say little."]}, "run_times": {"this_property": ["Our DFT code, r²SCAN single point with electric field gradients (11 atoms, 1,024 k-points): 20 s on 16 vCPUs (AMD EPYC).", "Our DFT code, r²SCAN single point with electric field gradients (11 atoms, 432 k-points): 26 s on 4 vCPUs (AMD EPYC).", "Together these used 7.1 vCPU-minutes."]}}